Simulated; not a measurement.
{"formula": "Ba2YScS5", "space_group": "Cmc2_1", "property": "Seebeck coefficient against doping and temperature", "of": {"carriers": "electrons"}, "method": {"name": "Boltzmann equation at a constant relaxation time, on r²SCAN's bands with spin–orbit coupling and without rVV10", "program": "The DFT code and BoltzTraP2 26.3.1", "known_error": "In our only tests with gaps over 1 eV in r²SCAN, on three oxides and TiCoSb, whose gaps reach 2.2 eV, it fell short of all 14 measured coefficients, typically by a third. Our checks add no k-points between the lines that a note describes, so a value can occasionally be off by several times what they show, above all where many bands cross near an edge, as in a supercell."}, "notes": ["Each mass is that of one parabolic band with as many electrons and the same conductivity or Seebeck coefficient.", "The values without an axis are for grains of all orientations side by side.", "While one sign of carrier conducts, the coefficient depends on how the relaxation time changes with energy, and not on its length. The second set of values has scattering in proportion to the density of states, which in doped crystals missed measurements by more, nearly always falling short, and sometimes had the wrong sign.", "The highest power factor is sought among the dopings of 10¹⁷ to 10²¹ per cm³ that give the coefficient the carriers' own sign, and leave the Fermi level within 0.5 eV of the gap.", "Doping only moves the Fermi level in the static crystal's bands, which is crude at 10²¹ per cm³. Phonon drag and polarons are left out, and whether the crystal can be so doped or so heated isn't calculated.", "The remaining notes are on the crystal's structure and ground state.", "The gap in r²SCAN+rVV10 is typically 20 to 30% too narrow, by our tests."], "values": {"net_doping_per_cm3": [1e+18, 1e+19, 1e+20, 1e+21], "seebeck_coefficient_microvolt_per_K": {"300 K": [-427, -235, -84, -29], "600 K": [-524, -328, -151, -55], "900 K": [-591, -394, -209, -85]}, "seebeck_coefficient_with_scattering_by_density_of_states_microvolt_per_K": {"300 K": [-378, -188, -46, 66], "600 K": [-465, -269, -96, 28], "900 K": [-524, -327, -142, 2]}, "seebeck_coefficient_by_axis_microvolt_per_K": {"a": {"300 K": [-429, -237, -86, -25], "600 K": [-527, -331, -154, -48], "900 K": [-592, -396, -210, -77]}, "b": {"300 K": [-419, -226, -64, -115], "600 K": [-496, -298, -113, -121], "900 K": [-562, -365, -183, -141]}, "c": {"300 K": [-429, -237, -87, null], "600 K": [-528, -333, -157, -55], "900 K": [-596, -399, -214, -84]}}, "conductivity_over_relaxation_time_1e18_per_ohm_m_s": {"300 K": [0.051, 0.51, 4.7, 26], "600 K": [0.047, 0.47, 4.3, 22], "900 K": [0.038, 0.38, 3.5, 18]}, "conductivity_over_relaxation_time_by_axis_1e18_per_ohm_m_s": {"a": {"300 K": [0.077, 0.77, 7.3, 42], "600 K": [0.072, 0.72, 6.8, 36], "900 K": [0.059, 0.59, 5.4, 29]}, "b": {"300 K": [0.022, 0.22, 1.8, 3.4], "600 K": [0.018, 0.17, 1.4, 4.1], "900 K": [0.012, 0.12, 1.0, 4.4]}, "c": {"300 K": [0.055, 0.54, 5.2, 33], "600 K": [0.051, 0.51, 4.8, 27], "900 K": [0.043, 0.42, 3.9, 22]}}, "fermi_level_above_the_conduction_band_bottom_eV": {"300 K": [-0.06, 0.0, 0.12, 0.4], "600 K": [-0.18, -0.06, 0.09, 0.35], "900 K": [-0.34, -0.16, 0.04, 0.3]}, "conductivity_mass_in_electron_masses": {"300 K": [0.55, 0.55, 0.6, 1.1], "600 K": [0.6, 0.6, 0.65, 1.3], "900 K": [0.74, 0.75, 0.82, 1.5]}, "seebeck_mass_in_electron_masses": {"300 K": [0.6, 0.6, 0.63, 0.98], "600 K": [0.63, 0.63, 0.66, 0.94], "900 K": [0.71, 0.71, 0.75, 0.99]}, "highest_power_factor_over_relaxation_time_1e10_W_per_m_K2_s": {"300 K": 3.6, "600 K": 9.9, "900 K": 17}, "doping_at_that_power_factor_per_cm3": {"300 K": 4e+19, "600 K": 1e+20, "900 K": 3e+20}, "seebeck_coefficient_at_that_power_factor_microvolt_per_K": {"300 K": -130, "600 K": -136, "900 K": -149}, "gap_of_these_bands_eV": 2.19}, "structure": {"cell": {"a": 4.187, "b": 17.012, "c": 13.14}, "sites": [["Ba", "4a", 0, 0.1066, 0], ["Ba", "4a", 0, 0.1425, 0.3844], ["Y", "4a", 0, 0.2121, 0.673], ["Sc", "4a", 0, 0.4736, 0.2348], ["S", "4a", 0, 0.0517, 0.64], ["S", "4a", 0, 0.2832, 0.0375], ["S", "4a", 0, 0.3234, 0.3059], ["S", "4a", 0, 0.3726, 0.6905], ["S", "4a", 0, 0.4899, 0.9119]], "relaxed_in": "r²SCAN+rVV10", "starting_structure": "a calculated one from the Alexandria database"}, "ground_state": {"method": "r²SCAN+rVV10", "program": "dft", "energy_above_hull_meV_per_atom": 56, "magnetic_order": "none"}, "notes_on_the_results": {"notes": ["The bands have a gap of 2.19 eV, against a gap of 2.20 eV without spin–orbit coupling.", "The sums count the calculated bands' states within 1.2 eV of the band edges, with BoltzTraP2's limit on the Fermi function's argument (fd._FD_XMAX) set to 60. For the second set, our script finds the mean squared velocity at each energy in bins of 0.005 meV, on up to eight randomly shifted k-meshes.", "BoltzTraP2 interpolated the bands from 504 k-points that symmetry leaves distinct, and misses further points near the edges by about 1 meV. The crystal's lattice planes lie up to 13.1 Å apart, so each k-point near a band edge was put on a line of 16 across the zone, at right angles to those planes. As a check, the sums were repeated with lines of half as many, and with a Fourier series that is smoother from one line to the next, each time with other random shifts. That changes the given tables of Seebeck coefficients and conductivities by 5% or less, with a coefficient's size taken as at least 86 μV/K and at most 500. Any that it changes by over 5%, or doesn't give, is null, as is an axis's coefficient wherever its conductivity is. So is any mass or power factor that rests on one, or itself changes by over 10%, or whose best doping isn't settled."]}, "run_times": {"this_property": ["r²SCAN single point, 2 runs (18 atoms): 22 s (24 k-points) and 39 s (96 k-points) on 4 vCPUs (AMD EPYC).", "r²SCAN single point with band energies (18 atoms, 24 k-points, bands at 48 k-points): 19 s on 16 vCPUs (AMD EPYC).", "r²SCAN single point with band energies (18 atoms, 24 k-points, bands at 8 k-points): 30 s on 4 vCPUs (AMD EPYC).", "r²SCAN+SOC single point with band energies, 3 runs (18 atoms, 24 k-points): from 60 s (bands at 28 k-points) to 1.8 min (bands at 62 k-points) on 16 vCPUs (Intel Xeon), summing to 4.2 min.", "r²SCAN+SOC single point with band energies, 2 runs (18 atoms, 24 k-points, bands at 196 k-points): 3.1 to 6.7 min each on 16 vCPUs (Intel Xeon).", "BoltzTraP2, band interpolation and Boltzmann transport, 3 runs (18 atoms, 42 bands): from 28 s (268 irreducible k-points) to 39 s (504 irreducible k-points) on 4 vCPUs, summing to 1.8 min.", "Together these used 4.1 vCPU-hours."]}}